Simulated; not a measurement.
{"formula": "HfTiNi4", "space_group": "F-43m", "property": "optical response and colour of a metal", "method": {"name": "r²SCAN", "program": "dft", "known_error": "In our tests on 21 metals, its reflectance near 633 nm missed the measured one by 4 percentage points in the median, but by 19 to 28 in copper, TiN and AuAl₂, and in an earlier test by 38 in VN."}, "notes": ["The spectrum is that of independent particles, without local fields or spin–orbit coupling. The free electrons' damping isn't calculated, but taken as 0.1 eV. The transitions between bands are smeared by 0.1 eV, and their lifetimes, which would smooth peaks and dips, are left out.", "A reflectance is a flat surface's at normal incidence, and the colour is that of its mirror reflection in daylight. They and ε are means over polarisations. The film is free-standing and has that mean ε, and the sunlight is AM1.5G. The sphere is far smaller than the wavelength, and a value for a range is a mean over photon energy. The dip is the lowest clear local minimum from 390 to 750 nm, and its place is only rough.", "The lowest plasmon is taken as the first energy at which ε₁ rises through zero with an ε₂ under 2, or under 5 if that zero is sharp. The strongest peak of energy loss can lie far higher. Over 8 eV ε₁ often grazes zero, so the plasmon can be many eV wide, and another zero could have counted. Its energy hasn't been tested against measurement."], "values": {"unscreened_plasma_energy_of_free_electrons_eV": 2.84, "lowest_plasmon_eV": 14.8, "interband_onset_eV": null, "reflectance_percent": {"450 nm": 57, "550 nm": 67, "633 nm": 70, "650 nm": 71}, "permittivity_at_633_nm": {"ε1": -15, "ε2": 28}, "dip_in_reflectance": {"wavelength_nm": 420, "reflectance_percent": 52}, "interband_ε2": {"0.5 eV": 66, "0.75 eV": 53, "1 eV": 59, "1.25 eV": 70, "1.5 eV": 52, "2 eV": 27, "3 eV": 15, "5 eV": 6.5}, "plasmonic_quality_−ε1/ε2_at_633_nm": 0.53, "colour_CIELAB": {"L*": 85, "a*": 0, "b*": 10, "C*": 10}, "sunlight_absorbed_by_an_opaque_piece_percent": 33, "daylight_through_a_10_nm_film_percent": 20, "absorption_of_a_small_sphere_in_water_um2_per_um3": {"400 to 700 nm": 14, "700 to 1350 nm": 2.5}, "mean_interband_ε2_from_800_to_2500_nm": 60}, "structure": {"cell": {"a": 6.757}, "sites": [["Hf", "4a", 0, 0, 0], ["Ti", "4c", 0.25, 0.25, 0.25], ["Ni", "16e", 0.6245, 0.6245, 0.6245]], "relaxed_in": "r²SCAN", "starting_structure": "a calculated one from the Alexandria database"}, "ground_state": {"method": "r²SCAN", "program": "dft", "energy_above_hull_meV_per_atom": 74, "magnetic_order": "none"}, "notes_on_the_results": {"notes": ["The mean ε₁ first rises through zero at 0.52 eV, but with an ε₂ of 69 that is too damped to count as a plasmon. The lowest zero that is sharp, or has little loss, is the plasmon at 14.80 eV.", "Up to 8 eV, the mean ε₂ of the transitions between bands has a local peak of 71 at 1.2 eV. It is already over 1 at 0.3 eV, the lowest energy that is looked at, so no onset is given. A clear window, in which it stays under 1 just above the plasmon, is looked for only where the plasmon lies under 5 eV.", "The absorption of a small sphere of it in water has no strong, clear peak between 0.5 and 5 eV, but rises to 82 μm² per μm³ by 5 eV. The sphere's plasmon needs ε₁ near −3.5 and a small ε₂."]}, "run_times": {"this_property": ["r²SCAN single point with independent-particle optics (6 atoms, 9×9×9 k-mesh, 113 bands, k·p interpolation between the k-points): 36 s on 4 vCPUs (AMD EPYC)."]}}